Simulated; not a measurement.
{"formula": "K6ICl5", "space_group": "C2/m", "property": "refractive index and optical absorption", "method": {"name": "r²SCAN+rVV10 by independent particles, moved to HSE06's gap, without excitons, local fields, phonons or spin–orbit coupling", "program": "dft", "known_error": "In our tests on 54 crystals with direct gaps over 1.2 eV, it missed the refractive index measured below the gap by 3% on average, while Abbe numbers were about a quarter too high, and absorption near the edge was often only half the measured."}, "notes": ["The onsets rest on HSE06's gap, which is too narrow in such halides, and leave out excitons, which lower a real edge and so take back part of that error. In our tests on five, that gap lay from 1.5 eV under the measured edge of absorption to 0.3 above it.", "The remaining notes are on the crystal's structure and ground state.", "The gap of a halide in r²SCAN+rVV10 is typically 25 to 35% too narrow, by our tests.", "With spin–orbit coupling a gap in r²SCAN+rVV10 is usually too narrow, so it needn't be nearer the real one than the gap without."], "caution": "Some of these results are doubtful; see the notes after them.", "values": {"refractive_index_at_long_wavelengths": 1.59, "electronic_permittivity": 2.51, "refractive_index_at_589_nm": 1.61, "birefringence_at_long_wavelengths": 0.001, "birefringence_at_589_nm": 0.001, "abbe_number": 42, "onset_of_direct_absorption_at_1_per_μm_eV": 5.75, "onset_above_band_gap_eV": 0.08, "onset_of_direct_absorption_at_10_per_μm_eV": 6.85, "direct_absorption_at_589_nm_per_μm": 0, "efficiency_of_an_ideal_solar_cell_0.5_μm_thick_by_direct_absorption_percent": 0.0}, "structure": {"cell": {"a": 7.816, "b": 13.522, "c": 7.805, "beta": 109.59}, "sites": [["K", "4i", 0.2653, 0, 0.7397], ["K", "8j", 0.2366, 0.3233, 0.741], ["I", "2a", 0, 0, 0], ["Cl", "2d", 0, 0.5, 0.5], ["Cl", "4g", 0, 0.3331, 0], ["Cl", "4h", 0, 0.162, 0.5]], "relaxed_in": "r²SCAN+rVV10", "starting_structure": "a calculated one from the Alexandria database"}, "ground_state": {"method": "r²SCAN+rVV10", "program": "dft", "energy_above_hull_meV_per_atom": 17, "magnetic_order": "none"}, "notes_on_the_results": {"notes": ["Every transition is moved up by 0.62 eV, which makes the least direct gap 5.67 eV, as in HSE06. That is also its band gap.", "The transition across r²SCAN+rVV10's least direct gap, at Γ, is allowed: its Kane energy 2|p|²/m is 1.12 eV, as a mean over polarisations. Another strong transition lies only 0.07 eV higher, and isn't counted.", "The polarisations' onsets lie close together: their spread, from where one reaches 1 per μm to where all do, is 0.07 eV.", "Up to 13 eV, the mean ε₂, smoothed by 0.1 eV, has peaks of 3.4 at 8.0 eV, 3.3 at 8.8 eV, 3.6 at 9.9 eV and 3.0 at 11.6 eV.", "Spin–orbit coupling, which is left out, narrows the least direct gap by 0.25 eV, and may move the onsets by as much."]}, "run_times": {"this_property": ["HSE06 single point with band energies (12 atoms, 18 k-points, bands at 4 k-points): 19 s on 16 vCPUs (Intel Xeon).", "r²SCAN+rVV10 single point with independent-particle optics (12 atoms, 36 k-points, 121 bands, k·p interpolation between the k-points): 28 s on 4 vCPUs (AMD EPYC).", "r²SCAN+rVV10 single point with independent-particle optics (12 atoms, 36 k-points, 1 k-point for the optics, 37 empty bands): 15 s on 4 vCPUs (AMD EPYC).", "Together these used 7.9 vCPU-minutes."]}}